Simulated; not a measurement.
{"formula": "Zn2SeS", "space_group": "R3m", "property": "core-level shift in X-ray photoemission", "of": {"line": "Zn 2p", "reference": "zinc, in space group 194"}, "method": {"name": "r²SCAN without spin–orbit coupling, with a core electron taken out of one atom in a supercell of 64 atoms, and the valence electrons relaxed (ΔSCF). Our own script subtracts the reference crystal's result", "program": "VASP 6.6.1, with our DFT code and pydefect 0.10.1 for a charged supercell's images", "known_error": "In our tests on 31 lines of mostly covalent crystals with a gap and no oxygen or halogen, it missed the measured shifts by 0.3 eV on average, usually too high, and by about 0.9 in diamond, AlN and ZnS, while in ionic oxides most shifts were about 1 eV too high."}, "notes": ["The hole leaves the supercell charged. The screening part includes a correction of +0.31 eV for its periodic images, with the electrons' permittivity of 5.9 that our DFT code gives in r²SCAN.", "Counted from the valence band's top, as the known error's measurements of such crystals are too, a shift tells as much of that top as of the atom's charge. Counted from the Fermi level, as most spectra are, the line would lie higher by up to that top's real distance from the conduction band. The top is r²SCAN's, whose error differs between kinds of state, so a small shift between two crystals with unlike tops may be the functional's.", "The sites of Zn are numbered as the structure lists them, and a value without a site is the mean over its atoms.", "A positive shift is a higher binding energy than the reference's. The initial-state part is from the level's depth in the ground state, and the screening part is positive where the hole is screened less well than in the reference. Satellites, vibrations and surfaces are left out.", "The level's depth is from the crystal's own cell, and the screening part from two runs of the supercell with the same settings, with the hole and without. There the hole's atom is a species of its own, and the others may have softer PAW files.", "The reference was calculated at its measured structure.", "The remaining notes are on the crystal's structure and ground state.", "The gap in r²SCAN is typically 20 to 30% too narrow, by our tests."], "structure": {"cell": {"a": 3.908, "c": 19.163}, "sites": [["Zn", "3a", 0, 0, 0], ["Zn", "3a", 0, 0, 0.4926], ["Se", "3a", 0, 0, 0.6207], ["S", "3a", 0, 0, 0.1216]], "relaxed_in": "r²SCAN", "starting_structure": "a calculated one from the Materials Project"}, "values": {"binding_energy_from_the_valence_band_top_eV": 1021.25, "binding_energy_shift_eV": -0.55, "initial_state_part_eV": -1.74, "screening_part_eV": 1.18, "binding_energy_from_the_valence_band_top_by_site_eV": {"Zn1": 1021.14, "Zn2": 1021.35}, "binding_energy_shift_by_site_eV": {"Zn1": -0.66, "Zn2": -0.45}, "initial_state_part_by_site_eV": {"Zn1": -1.79, "Zn2": -1.68}, "screening_part_by_site_eV": {"Zn1": 1.14, "Zn2": 1.23}, "counted_from": "the valence band's top", "reference_counted_from": "the Fermi level"}, "ground_state": {"method": "r²SCAN", "program": "our DFT code", "energy_above_hull_meV_per_atom": 13, "magnetic_order": "none"}, "run_times": {"this_property": ["Our DFT code, r²SCAN DFPT permittivity and Born charges with their ground state (4 atoms, 256 k-points, further k-points of its own for the field's response): 33 s on 4 vCPUs (AMD EPYC).", "pydefect, image-charge correction: 2 s on 4 vCPUs (AMD EPYC).", "Its runs, timed or not, include those on its reference."]}}